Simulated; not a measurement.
{"step": "cyclo[C(CH2CH3)CH2CH2CH2CH2]* → cyclo[C(CH2CH3)CH2CH2CH2CH]* + H*", "face": "NiAl(110)", "about": "Part of a network of reactions for the thermal atomic layer deposition of NiAl on itself. The slab was cut from the crystal at rev-vdW-DF2's lattice (a = 2.881 Å), and is 6.2 Å thick, with its lowest 50% of atoms held and Al and Ni outermost. In rev-vdW-DF2 it had the lowest surface energy of 8 endings of 5 low-index faces that aren't polar, each in its smallest cell, at chemical potentials midway between those of the film's equilibria with its two neighbouring solids. In rev-vdW-DF2's tests of this slab with Cl, CO and an adatom, a finer k-mesh than the energies' moved an energy of adsorption by up to 0.02 eV (1.2%), a wider cell (where the site was the same) by 0.01 eV (1.1%), and more held layers by 0.04 eV (2.9%), where the percentages are of those energies' mean size.", "method": "Plane-wave PAW DFT in our DFT code. rev-vdW-DF2 made the structures and vibrations, from starts that learned potentials proposed, and r²SCAN+rVV10, optB88-vdW and RPBE are single points on those structures. optB88-vdW is close kin to rev-vdW-DF2, so their agreement shows little, and RPBE has no dispersion, so it binds large fragments too weakly. A star marks what is adsorbed. Each fragment is alone in its cell on a clean face, where a film that grows is crowded and rough. Energies are electronic, with no zero-point energy unless they say so. The slab is Al32Ni32, with its lowest 32 atoms held, in a cell of 0.94 nm² by 25 Å, with a dipole correction. Its k-mesh is 2×2 shifted for structures and 3×3 for energies, which are extrapolated from a Gaussian smearing of 0.2 eV. Each energy had a search for lower electronic states. rev-vdW-DF2's also tested for a magnet, and the other methods have spin only where it found one. Wavenumbers are with the slab held still, so by the reduced mass the stretch of a bond to one of its atoms is too low, by up to about half where that atom is much the lighter. Reactants and products are each at their lowest found, and apart, from runs that aren't among those timed here. Atoms count as bonded within 1.22 times the sum of their covalent radii plus 0.1 Å, and hollows of different stacking aren't told apart.", "search": "The learned potential PET-MAD began 18 scans and 40 guesses with the bonds half made, and refined the lowest, which it also tried at 24 other places. Another learned potential climbed from 32 copies of the lowest tops. DFT tried 5 of the lowest paths, and a lower one may exist. Moves between sites and conformers are taken to be faster than the step. One calculator jumped between all these structures, which is the likely cause of any warning on its trajectory's energy.", "known_errors": ["Against 15 barriers of small molecules on Ru, Rh, Ir and NiAl, derived from measurements (three are those of functionals that match molecular beams, one of them RPBE), the mean absolute error was 0.41 eV (46% of the mean size) in rev-vdW-DF2, 0.50 (55%) in r²SCAN+rVV10, 0.35 (39%) in optB88-vdW and 0.16 (18%) in RPBE. On average rev-vdW-DF2 put the 7 from the gas 0.56 eV (77%) too low, the 5 splittings on the surface 0.29 eV (31%) too low and the 3 recombinations 0.28 eV (22%) too high. In rev-vdW-DF2, 29 differences between them of over 0.2 eV (0.87 on average) were 58% off, and 86% had the right sign. So rev-vdW-DF2 missed our pass mark (0.2 eV and 25%, with differences under 50% off and 85% right in sign). RPBE met it. Trends between faces are barely tested. No measured case had a halogen, a precursor or a large ligand, or was on Mo or a silicide.", "A random 162 steps were searched again on PET-MAD alone, about three times as hard and from another seed. In rev-vdW-DF2 its top was over 0.1 eV lower (about 14% of a typical barrier) in 24, and that much higher in 11. Only 10 of the lower ones were converged saddles that lead to the products, and those were at most 0.5 eV lower.", "As a test of the program alone, VASP made r²SCAN+rVV10 single points on the same structures for 1099 steps of smaller fragments without spin. Its barriers differed from our DFT code's by a mean 0.004 eV (0.6% of their mean size), and by at most 0.03."], "outcome": "The top is a saddle that was converged on DFT's forces, with a negative curvature along its mode. DFT relaxations from its two sides gave the structures before and after it. Those could stop at 0.05 eV/Å, so either may be a shelf and no true minimum.", "top_above_the_reactants_eV": {"rev-vdW-DF2": 0.28, "r²SCAN+rVV10": 0.25, "optB88-vdW": 0.36, "RPBE": 0.21, "range": "0.15 eV, 55% of their mean size (0.11 eV without RPBE)"}, "reaction_energy_eV": {"rev-vdW-DF2": -0.4, "r²SCAN+rVV10": -0.53, "optB88-vdW": -0.34, "RPBE": -0.49, "range": "0.19 eV, 43% of their mean size (0.19 eV without RPBE)", "signs": "agree"}, "rates": {"about": "By transition-state theory, at kT/h over the highest in free energy of the top and the two sides, with no tunnelling, diffusion or count of equivalent paths. Where two fragments meet, a constant is per site, and is to be multiplied by both coverages. The adsorbate's atoms vibrate harmonically on a rigid slab, with imaginary modes and those under 50 cm⁻¹ raised to that, which understates the entropy of what is loosely bound.", "°C": [200, 300, 400], "forward": {"rev-vdW-DF2_zero_point_change_to_the_top_eV": -0.21, "rev-vdW-DF2_prefactor_over_the_top_at_300_°C_per_s": "3.9e+13", "log10_rate_constant_per_s": {"rev-vdW-DF2": [12.7, 13.0, 13.1], "r²SCAN+rVV10": [13.0, 13.1, 13.1], "optB88-vdW": [11.9, 12.2, 12.5], "RPBE": [13.0, 13.1, 13.1], "range": [1.1, 0.9, 0.6], "range_without_RPBE": [1.1, 0.9, 0.6]}}, "backward": {"rev-vdW-DF2_zero_point_change_to_the_top_eV": -0.06, "rev-vdW-DF2_prefactor_over_the_top_at_300_°C_per_s": "8.4e+12", "log10_rate_constant_per_s": {"rev-vdW-DF2": [6.3, 7.5, 8.4], "r²SCAN+rVV10": [5.2, 6.5, 7.4], "optB88-vdW": [6.0, 7.3, 8.2], "RPBE": [5.6, 6.8, 7.7], "range": [1.1, 1.0, 1.0], "range_without_RPBE": [1.1, 1.0, 1.0]}}}, "in_rev-vdW-DF2": {"apart": {"cyclo[C(CH2CH3)CH2CH2CH2CH2]*": "C to 1 Al", "cyclo[C(CH2CH3)CH2CH2CH2CH]*": "no bond to the slab", "H*": "H to 1 Al and 2 Ni"}, "along_the_path": {"before": {"eV_against_the_top_on_the_structures_mesh": -0.03, "parting_C18–H20_Å": 1.24, "bonded": "no bond to the slab"}, "top": {"eV_against_the_top_on_the_structures_mesh": 0.0, "parting_C18–H20_Å": 1.45, "bonded": "H to 1 Ni"}, "after": {"eV_against_the_top_on_the_structures_mesh": -0.38, "parting_C18–H20_Å": 2.71, "bonded": "H to 1 Al and 1 Ni"}}, "at_the_top": {"bonds_to_the_slab_Å": {"H20–Ni(s)": [1.68]}, "own_bonds_Å": {"C1–C5": 1.53, "C5–H6": 1.15, "C5–C8": 1.47, "C8–C9": 1.5, "C9–C12": 1.55, "C12–C15": 1.55, "C8–C18": 1.39, "C15–C18": 1.52}, "bader_charge_e": 0.08, "bader_charges_e": {"C1": 0.03, "C5": 0.01, "C8": -0.01, "C9": 0.01, "C12": 0.03, "C15": 0.04, "C18": -0.06}, "work_function_eV": {"clean": 4.89, "with_it": 3.83}, "d_band_centre_of_the_bonded_atoms_when_clean_eV": -1.53, "largest_move_of_a_slab_atom_Å": 0.11, "wavenumbers_cm-1": "503i 33 35 46 51 94 104 153 167 204 231 320 383 438 588 641 705 747 781 793 860 873 893 933 960 976 1018 1039 1049 1100 1131 1154 1185 1204 1208 1239 1257 1276 1299 1343 1361 1366 1394 1430 1435 1443 1447 1515 2388 2808 2911 2925 2929 2931 2951 2955 2995 2999 3006 3054", "structure_Å": "C1 0.00 0.00 3.51; H2 0.28 0.05 4.57; H3 0.87 0.30 2.92; H4 -0.21 -1.05 3.26; C5 -1.21 0.88 3.22; H6 -1.47 0.77 2.11; H7 -2.11 0.51 3.74; C8 -1.06 2.32 3.42; C9 -2.23 3.22 3.65; H10 -2.70 2.99 4.62; H11 -3.02 3.02 2.89; C12 -1.68 4.67 3.57; H13 -2.09 5.17 2.67; H14 -1.97 5.28 4.43; C15 -0.14 4.53 3.44; H16 0.30 5.22 2.70; H17 0.37 4.73 4.40; C18 0.06 3.07 3.05; H19 1.07 2.64 3.05; H20 -0.10 3.05 1.61; Ni(s) -0.07 3.06 -0.07"}}, "run_times": ["a search for a fragment's poses with the learned potential PET-MAD (84 atoms): 935 s on 16 vCPUs (AMD EPYC).", "a search for a step's saddles with the learned potential PET-MAD (84 atoms): 1,062 s on 16 vCPUs (AMD EPYC).", "rev-vdW-DF2 search for a saddle and its ends in our DFT code, with the learned potential PET-MAD choosing the steps, 2 runs (84 atoms): 277 to 547 s each on 16 vCPUs (AMD EPYC).", "rev-vdW-DF2 relaxation of a slab in our DFT code (64 atoms): 23 s on 16 vCPUs (AMD EPYC).", "rev-vdW-DF2 single point on a slab in our DFT code, with a search for lower electronic states, 3 runs (64 to 84 atoms): 12 to 265 s each on 16 vCPUs (AMD EPYC).", "r²SCAN+rVV10 single point on a slab in our DFT code, with a search for lower electronic states, 2 runs (64 to 84 atoms): 68 to 91 s each on 16 vCPUs (AMD EPYC).", "optB88-vdW single point on a slab in our DFT code, with a search for lower electronic states, 2 runs (64 to 84 atoms): 25 to 28 s each on 16 vCPUs (AMD EPYC).", "RPBE single point on a slab in our DFT code, with a search for lower electronic states, 2 runs (64 to 84 atoms): 17 to 33 s each on 16 vCPUs (AMD EPYC).", "searches for saddles and their ends with a learned potential, and not DFT (84 atoms): 23 s on one shared H100.", "rev-vdW-DF2 force constants of an adsorbate by finite differences in our DFT code, 4 runs (84 atoms): 233 to 548 s each on 16 vCPUs (AMD EPYC, Intel Xeon)."]}